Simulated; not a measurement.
{"formula": "Ti2IrPdCu2In2", "space_group": "P-4m2", "property": "optical response and colour of a metal", "method": {"name": "r²SCAN", "program": "dft", "known_error": "In our tests on 21 metals, its reflectance near 633 nm missed the measured one by 4 percentage points in the median, but by 19 to 28 in copper, TiN and AuAl₂, and in an earlier test by 38 in VN."}, "notes": ["The spectrum is that of independent particles, without local fields or spin–orbit coupling. The free electrons' damping isn't calculated, but taken as 0.1 eV. The transitions between bands are smeared by 0.1 eV, and their lifetimes, which would smooth peaks and dips, are left out.", "A reflectance is a flat surface's at normal incidence, and the colour is that of its mirror reflection in daylight. They and ε are means over polarisations. The film is free-standing and has that mean ε, and the sunlight is AM1.5G. The sphere is far smaller than the wavelength, and a value for a range is a mean over photon energy. The dip is the lowest clear local minimum from 390 to 750 nm, and its place is only rough.", "r²SCAN puts the filled d bands of Cu too high, so any transitions from them begin too low, in a true metal by some tenths of an eV.", "The lowest plasmon is taken as the first energy at which ε₁ rises through zero with an ε₂ under 2, or under 5 if that zero is sharp. The strongest peak of energy loss can lie far higher. Over 8 eV ε₁ often grazes zero, so the plasmon can be many eV wide, and another zero could have counted. Its energy hasn't been tested against measurement."], "structure": {"cell": {"a": 4.435, "c": 6.35}, "sites": [["Ti", "2g", 0, 0.5, 0.2355], ["Ir", "1a", 0, 0, 0], ["Pd", "1c", 0.5, 0.5, 0.5], ["Cu", "1b", 0.5, 0.5, 0], ["Cu", "1d", 0, 0, 0.5], ["In", "2g", 0, 0.5, 0.7427]], "relaxed_in": "r²SCAN", "starting_structure": "a calculated one from the Open Quantum Materials Database"}, "values": {"unscreened_plasma_energy_of_free_electrons_eV": 3.01, "polarisation_of_plasmon_and_onset": "none, as they are those of the mean ε", "lowest_plasmon_eV": 13.53, "interband_onset_eV": null, "reflectance_percent": {"450 nm": 43, "550 nm": 47, "633 nm": 52, "650 nm": 53}, "permittivity_at_633_nm": {"ε1": 1.7, "ε2": 20}, "dip_in_reflectance": {"wavelength_nm": 500, "reflectance_percent": 40}, "interband_ε2": {"0.5 eV": 19, "0.75 eV": 10, "1 eV": 42, "1.25 eV": 27, "1.5 eV": 26, "2 eV": 19, "3 eV": 16, "5 eV": 9.3}, "colour_CIELAB": {"L*": 74, "a*": 4, "b*": 5, "C*": 6}, "sunlight_absorbed_by_an_opaque_piece_percent": 48, "daylight_through_a_10_nm_film_percent": 28, "width_of_hyperbolic_range_eV": 0.0, "absorption_of_a_small_sphere_in_water_um2_per_um3": {"400 to 700 nm": 13, "700 to 1350 nm": 4.4}, "mean_interband_ε2_from_800_to_2500_nm": 25}, "ground_state": {"method": "r²SCAN", "program": "dft", "energy_above_hull_meV_per_atom": 73, "magnetic_order": "none"}, "notes_on_the_results": {"notes": ["The mean ε₁ first rises through zero at 0.62 eV, but with an ε₂ of 14 that is too damped to count as a plasmon. The lowest zero that is sharp, or has little loss, is the plasmon at 13.53 eV.", "Up to 8 eV, the mean ε₂ of the transitions between bands has local peaks of 42 at 1.0 eV and 18 at 3.9 eV. It is already over 1 at 0.3 eV, the lowest energy that is looked at, so no onset is given. A clear window, in which it stays under 1 just above the plasmon, is looked for only where the plasmon lies under 5 eV.", "Between 0.5 and 5 eV, a small sphere of it in water absorbs with its most prominent peak at 2.36 eV, where its cross-section for each volume is 16 μm² per μm³ and ε is 3.2 + 12i for the polarisation that absorbs most. By 5 eV that cross-section has risen further, to 58. The sphere's plasmon needs ε₁ near −3.5 and a small ε₂.", "From 3.90 eV to 3.97 eV, ε₁ is negative for one polarisation and positive for another. But to count as hyperbolic it has to be larger in size than ε₂ in both, and no such range is 0.05 eV wide. Within that stretch it comes nearest at 3.94 eV, where ε is −1.0 + 18i across c and 1.3 + 19i along c."]}, "run_times": {"this_property": ["r²SCAN single point with independent-particle optics (8 atoms, 490 k-points, 245-point k-mesh for the optics, 122 bands, k·p interpolation between the k-points): 68 s on 4 vCPUs (AMD EPYC)."]}}